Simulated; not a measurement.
{"formula": "CuGeO3", "space_group": "P2_1/c", "property": "phonon spectrum", "method": {"name": "harmonic phonons by finite displacements in r²SCAN", "program": "The DFT code for the forces and phonopy 4.13 for the interpolation, with our own scripts for the force constants and sums", "known_error": "In our tests of r²SCAN on magnetic insulators, mostly with a U, the highest optical frequency at Γ, without any longitudinal shift, was typically 1% from the measured one and at worst 35% (17 crystals), and the entropy, which lacks the spins' part, up to 22% too low (4)."}, "notes": ["The force constants are from frozen waves at 12 distinct wavevectors, on a superlattice that is at least 12 Å across.", "The LO–TO splitting is from Born charges and ε∞ found by perturbation theory with PBEsol+U, on the crystal as relaxed in PBEsol+U, with a U of 7 eV on Cu, so the longitudinal modes and the highest frequency are less sure than the rest.", "The optical frequencies at Γ are without the shift of the longitudinal modes.", "The sums over the modes are given whether or not the crystal survives to each temperature, and leave out anharmonicity, thermal expansion and the spins' part.", "An instability between the calculated wavevectors could be missed, as could a weak one to a uniform strain.", "The Debye temperature is that of a Debye spectrum with the same mean frequency, and can lie far from the usual one, which rests on the sound waves.", "The dispersion's lines are in the reciprocal axes of the conventional cell, and run from Γ up to the wave that doubles the primitive cell. A point with * is interpolated, which is least sure for the lowest branches, and can make a real mode imaginary. At ζ = 0 the longitudinal modes have their shift for that direction.", "Wavevectors q are in the reciprocal axes of the conventional cell.", "The remaining notes are on the crystal's structure and ground state.", "A real form can lie above another if it is made at high pressure or temperature. DFT can also misrank two forms, as r²SCAN puts rutile above anatase, and hcp Co above bcc.", "r²SCAN can choose the wrong magnetic order, or give one to a crystal that really has none."], "caution": "The crystal's structure or ground state is in some doubt; see the notes after the results.", "values": {"has_imaginary_modes": false, "highest_frequency_cm-1": 800, "optical_frequencies_at_gamma_cm-1": [99, 113, 140, 142, 145, 153, 162, 165, 170, 179, 194, 196, 196, 221, 233, 242, 246, 253, 268, 280, 285, 290, 293, 297, 298, 326, 348, 354, 376, 379, 383, 397, 400, 479, 487, 502, 511, 511, 539, 540, 546, 553, 580, 594, 595, 615, 635, 643, 652, 667, 687, 730, 751, 751, 754, 756, 771], "highest_longitudinal_frequency_at_gamma_cm-1": 800, "frequencies_at_zone_boundary_cm-1": {"q = (0, 1/2, 0)": [73, 73, 84, 84, 123, 123, 133, 133, 161, 161, 178, 178, 189, 189, 206, 206, 212, 212, 255, 255, 269, 269, 276, 276, 300, 300, 309, 309, 343, 343, 350, 350, 386, 386, 407, 407, 470, 470, 521, 521, 532, 532, 555, 555, 577, 577, 587, 587, 614, 614, 678, 678, 688, 688, 737, 737, 757, 757, 771, 771], "q = (0, 0, 1/2)": [79, 79, 101, 101, 127, 127, 139, 139, 155, 155, 173, 173, 185, 185, 201, 201, 230, 230, 251, 251, 269, 269, 275, 275, 308, 308, 312, 312, 322, 322, 337, 337, 374, 374, 390, 390, 491, 491, 504, 504, 524, 524, 563, 563, 573, 573, 592, 592, 626, 626, 640, 640, 729, 729, 740, 740, 751, 751, 761, 761], "q = (1/2, 0, 0)": [95, 97, 102, 112, 113, 121, 131, 149, 151, 161, 161, 167, 180, 180, 205, 206, 210, 223, 237, 242, 250, 266, 272, 285, 287, 288, 296, 309, 312, 342, 347, 368, 372, 403, 417, 420, 456, 473, 494, 528, 536, 541, 546, 575, 576, 578, 591, 600, 617, 640, 652, 670, 675, 682, 710, 721, 756, 769, 776, 796], "q = (1/2, 1/2, 0)": [101, 101, 113, 113, 126, 126, 153, 153, 157, 157, 169, 169, 189, 189, 200, 200, 223, 223, 243, 243, 258, 258, 266, 266, 287, 287, 311, 311, 327, 327, 355, 355, 390, 390, 405, 405, 471, 471, 491, 491, 548, 548, 577, 577, 580, 580, 600, 600, 619, 619, 642, 642, 678, 678, 721, 721, 767, 767, 786, 786], "q = (0, 1/2, 1/2)": [103, 103, 114, 114, 127, 127, 130, 130, 145, 145, 158, 158, 209, 209, 226, 226, 233, 233, 257, 257, 275, 275, 281, 281, 287, 287, 304, 304, 327, 327, 330, 330, 376, 376, 384, 384, 482, 482, 489, 489, 547, 547, 553, 553, 597, 597, 600, 600, 611, 611, 626, 626, 732, 732, 732, 732, 760, 760, 764, 764], "q = (1/2, 0, 1/2)": [104, 104, 120, 120, 130, 130, 135, 135, 145, 145, 173, 173, 194, 194, 211, 211, 216, 216, 247, 247, 258, 258, 280, 280, 284, 284, 291, 291, 342, 342, 346, 346, 381, 381, 396, 396, 470, 470, 525, 525, 540, 540, 558, 558, 559, 559, 602, 602, 629, 629, 652, 652, 699, 699, 714, 714, 760, 760, 781, 781], "q = (1/2, 1/2, 1/2)": [119, 119, 123, 123, 134, 134, 146, 146, 159, 159, 173, 173, 176, 176, 191, 191, 226, 226, 255, 255, 273, 273, 276, 276, 298, 298, 308, 308, 320, 320, 337, 337, 376, 376, 391, 391, 482, 482, 496, 496, 548, 548, 553, 553, 581, 581, 599, 599, 630, 630, 634, 634, 703, 703, 705, 705, 776, 776, 776, 776]}, "dispersion_cm-1": {"(ζ, 0, 0)": {"ζ = 0": [0, 0, 0, 99, 114, 140, 142, 145, 153, 162, 165, 175, 179, 195, 196, 196, 221, 233, 241, 246, 253, 280, 285, 290, 292, 293, 299, 299, 326, 348, 360, 376, 379, 383, 399, 400, 479, 487, 502, 511, 511, 539, 540, 553, 580, 593, 595, 614, 615, 635, 643, 667, 680, 687, 730, 751, 751, 754, 756, 800], "ζ = 1/4": [58, 64, 101, 105, 115, 136, 142, 143, 155, 157, 162, 163, 181, 183, 189, 195, 215, 222, 233, 260, 265, 272, 272, 280, 293, 294, 300, 308, 317, 348, 349, 372, 375, 396, 404, 411, 471, 480, 492, 512, 530, 542, 543, 569, 574, 594, 596, 598, 616, 641, 646, 669, 679, 685, 720, 730, 757, 760, 770, 799], "ζ = 1/2": [95, 97, 102, 112, 113, 121, 131, 149, 151, 161, 161, 167, 180, 180, 205, 206, 210, 223, 237, 242, 250, 266, 272, 285, 287, 288, 296, 309, 312, 342, 347, 368, 372, 403, 417, 420, 456, 473, 494, 528, 536, 541, 546, 575, 576, 578, 591, 600, 617, 640, 652, 670, 675, 682, 710, 721, 756, 769, 776, 796]}, "(0, ζ, 0)": {"ζ = 0": [0, 0, 0, 99, 113, 142, 142, 145, 153, 162, 165, 170, 179, 194, 196, 196, 221, 240, 241, 253, 257, 268, 282, 285, 293, 297, 299, 324, 326, 354, 361, 379, 383, 397, 400, 410, 479, 487, 511, 511, 527, 539, 540, 546, 562, 580, 594, 602, 615, 635, 653, 667, 687, 710, 738, 751, 751, 756, 758, 771], "ζ = 1/4*": [37, 43, 80, 94, 116, 121, 142, 143, 151, 164, 166, 178, 182, 191, 195, 201, 218, 242, 245, 260, 263, 265, 274, 280, 289, 300, 310, 323, 327, 344, 355, 374, 381, 389, 402, 410, 475, 475, 518, 523, 523, 540, 546, 553, 559, 582, 593, 599, 614, 622, 662, 671, 684, 713, 726, 747, 756, 758, 763, 772], "ζ = 1/2": [73, 73, 84, 84, 123, 123, 133, 133, 161, 161, 178, 178, 189, 189, 206, 206, 212, 212, 255, 255, 269, 269, 276, 276, 300, 300, 309, 309, 343, 343, 350, 350, 386, 386, 407, 407, 470, 470, 521, 521, 532, 532, 555, 555, 577, 577, 587, 587, 614, 614, 678, 678, 688, 688, 737, 737, 757, 757, 771, 771]}, "(0, 0, ζ)": {"ζ = 0": [0, 0, 0, 99, 115, 140, 142, 145, 153, 162, 165, 170, 179, 194, 196, 196, 222, 233, 241, 246, 253, 268, 280, 285, 290, 293, 299, 322, 334, 348, 356, 376, 379, 383, 397, 400, 479, 487, 502, 511, 518, 539, 540, 553, 560, 580, 595, 615, 635, 637, 643, 656, 667, 730, 748, 751, 751, 754, 756, 771], "ζ = 1/4*": [40, 51, 95, 109, 112, 132, 139, 142, 149, 154, 161, 174, 176, 193, 209, 215, 221, 232, 233, 249, 259, 263, 284, 286, 295, 302, 302, 319, 330, 331, 347, 355, 374, 384, 392, 398, 485, 491, 496, 508, 530, 537, 538, 557, 564, 584, 592, 617, 619, 627, 641, 644, 701, 733, 745, 747, 752, 753, 755, 768], "ζ = 1/2": [79, 79, 101, 101, 127, 127, 139, 139, 155, 155, 173, 173, 185, 185, 201, 201, 230, 230, 251, 251, 269, 269, 275, 275, 308, 308, 312, 312, 322, 322, 337, 337, 374, 374, 390, 390, 491, 491, 504, 504, 524, 524, 563, 563, 573, 573, 592, 592, 626, 626, 640, 640, 729, 729, 740, 740, 751, 751, 761, 761]}}, "density_of_states": {"bin_width_cm-1": 40, "percent_of_modes": [0, 1, 6, 10, 7, 7, 8, 9, 6, 6, 1, 2, 4, 6, 6, 6, 3, 4, 4, 5]}, "mean_frequency_cm-1": 391, "mean_frequency_by_element_cm-1": {"Cu": 208, "Ge": 284, "O": 488}, "debye_temperature_of_the_mean_frequency_K": 750, "widest_gap_cm-1": 36, "branch_groups": [{"branches": 36, "range_cm-1": [0, 420], "kinetic_energy_percent": {"O": 39, "Cu": 31, "Ge": 29}}, {"branches": 24, "range_cm-1": [456, 800], "kinetic_energy_percent": {"O": 91}}], "zero_point_energy_meV_per_atom": 72.8, "vibrational_free_energy_meV_per_atom": {"50 K": 73, "100 K": 72, "200 K": 64, "298 K": 49, "600 K": -30, "1000 K": -190}, "vibrational_entropy_J_per_K_mol_atoms": {"50 K": 0.8, "100 K": 3.8, "200 K": 11.0, "298 K": 17.5, "600 K": 32.1, "1000 K": 44.1}, "isochoric_heat_capacity_J_per_K_mol_atoms": {"50 K": 2.2, "100 K": 6.9, "200 K": 14.1, "298 K": 18.3, "600 K": 22.8, "1000 K": 24.1}, "isochoric_specific_heat_at_298_K_J_per_g_K": 0.496, "mean_on_site_force_constant_N_per_m": {"Cu": 221, "Ge": 446, "O": 260}, "rms_displacement_along_one_axis_at_298_K_Å": {"Cu": 0.075, "Ge": 0.058, "O": 0.075}, "rms_displacement_along_one_axis_at_0_K_Å": {"Cu": 0.041, "Ge": 0.033, "O": 0.053}, "rms_displacement_by_axis_at_298_K_Å": {"Cu": {"a": 0.069, "b": 0.084, "c": 0.072}, "Ge": {"a": 0.057, "b": 0.06, "c": 0.056}, "O": {"a": 0.074, "b": 0.079, "c": 0.074}}}, "measured": ["Measured on CuGeO3 (orthorhombic, Pmma): highest zone-centre phonon 880 cm⁻¹ (powder, 300 K, FT-Raman spectroscopy).", "Measured on CuGeO3 (orthorhombic, non-dimerized, Pmma): highest zone-centre phonon 890.9 cm⁻¹ (single crystal, inelastic neutron scattering)."], "structure": {"cell": {"a": 4.854, "b": 6.745, "c": 6.254, "beta": 93.64}, "sites": [["Cu", "2a", 0, 0, 0], ["Cu", "2c", 0, 0, 0.5], ["Ge", "4e", 0.4966, 0.2026, 0.2534], ["O", "4e", 0.1517, 0.1133, 0.2541], ["O", "4e", 0.3286, 0.697, 0.5004], ["O", "4e", 0.3421, 0.0449, 0.6837]], "relaxed_in": "r²SCAN", "starting_structure": "a calculated one from the Materials Project"}, "ground_state": {"method": "r²SCAN", "program": "dft", "energy_above_hull_meV_per_atom": 80, "magnetic_order": "antiferromagnetic", "kind_of_order_is_decided_in_this_method": false}, "notes_on_the_results": {"notes": ["The zone's boundary is listed only where a wave doubles the cell. The softest mode there has 51% of its kinetic energy on Cu, 28% on Ge and 21% on O, and moves the atoms mostly along c. Cu moves furthest.", "The forces are those of its calculated antiferromagnetic order at 0 K.", "The remaining notes are on the crystal's structure and ground state.", "Another structure of this formula, a measured one (COD 1539510) in space group Pmma, lies 44 meV per atom below the crystal.", "The magnetic order is undecided, since the lowest states are too close to rank with confidence.", "Without a U, the gap in r²SCAN of a compound with moments on an open d shell can be several times too narrow."]}, "run_times": {"this_property": ["r²SCAN single point, 145 runs (spin-polarised): from 33 s (40 atoms, 64 k-points) to 2.6 min (80 atoms, 32 k-points) on 16 vCPUs (AMD EPYC), summing to 3.3 h.", "r²SCAN single point, 61 runs (80 atoms, 32 k-points, spin-polarised): 1.7 to 2.8 min each on 16 vCPUs (AMD EPYC), summing to 2.5 h.", "PBEsol+U single point, 2 runs (40 atoms, 24 k-points, spin-polarised): 25 to 32 s each on 4 vCPUs (AMD EPYC).", "PBEsol+U single point (40 atoms, 96 k-points, spin-polarised): 24 s on 16 vCPUs (AMD EPYC).", "PBEsol+U search for the lowest filling of the orbitals (40 atoms, 8 k-points, spin-polarised, light settings): 55 s on 4 vCPUs (AMD EPYC).", "PBEsol+U relaxation (40 atoms, 24 k-points, spin-polarised, 6 steps): 29 s on 16 vCPUs (AMD EPYC).", "PBEsol+U single point with band energies, 3 runs (40 atoms, 96 k-points, spin-polarised): from 17 s (bands at 11 k-points) to 52 s (bands at 82 k-points) on 16 vCPUs (AMD EPYC), summing to 1.7 min.", "PBEsol+U DFPT permittivity and Born charges with their ground state (40 atoms, 36 k-points, 144-point k-mesh for the field's response in a reduced basis, spin-polarised): 9.5 min on 32 vCPUs (AMD EPYC).", "phonopy, phonon spectrum and thermal properties from given force constants (20 atoms): 7 s on 4 vCPUs (AMD EPYC).", "phonopy, phonon density of states from given force constants (20 atoms): 3 s on 4 vCPUs (AMD EPYC).", "phonopy, phonon dispersion from given force constants (20 atoms): 2 s on 4 vCPUs (AMD EPYC).", "Together these used 97 vCPU-hours."]}}